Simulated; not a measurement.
{"formula": "Sc3ZnN", "space_group": "Cmcm", "property": "electric field gradients and quadrupole couplings", "method": {"name": "r²SCAN", "program": "dft", "known_error": "In our tests on 74 crystals, none a known magnet or with a U, 83 quadrupole couplings lay typically 10% from the measured ones, but small ones can be far off, and in four salts with nearly degenerate d orbitals Fe's Mössbauer splittings were mostly 1.6 to 3 times too large."}, "notes": ["The gradients are for atoms at rest. Vzz is the tensor's principal value of largest size. A coupling is the size of eQVzz/h, for the isotope's tabulated quadrupole moment Q (Stone, IAEA, INDC(NDS)-0833, 2021). A site's number counts its element's sites in the structure's order.", "The gradients are those of the magnetic state, whose order, uneven filling of the orbitals or slight distortion can give a site a gradient or an asymmetry that the structure's symmetry forbids. Where it makes a site's atoms differ, the largest is given. An NQR line leaves out the hyperfine field of that order, which would split it.", "The remaining notes are on the crystal's structure and ground state.", "r²SCAN can give a metal moments that are too large, or that the real one lacks, and can choose the wrong order."], "caution": "Some of these results are doubtful; see the notes after them.", "structure": {"cell": {"a": 3.272, "b": 11.718, "c": 8.818}, "sites": [["Sc", "4c", 0, 0.0467, 0.25], ["Sc", "8f", 0, 0.376, 0.0488], ["Zn", "4c", 0, 0.7442, 0.25], ["N", "4a", 0, 0, 0]], "relaxed_in": "r²SCAN", "starting_structure": "a calculated one from the Alexandria database"}, "values": {"sites": {"Sc1": {"Vzz_1e21_V_per_m2": -4.21, "asymmetry": 0.54, "Vzz_axis": "along c", "isotope": "45Sc", "quadrupole_coupling_size_MHz": 22.4, "highest_NQR_line_MHz": 4.66}, "Sc2": {"Vzz_1e21_V_per_m2": 2.71, "asymmetry": 0.19, "Vzz_axis": "at 87° to its shortest bond (to N)", "isotope": "45Sc", "quadrupole_coupling_size_MHz": 14.4, "highest_NQR_line_MHz": 3.08}, "Zn": {"Vzz_1e21_V_per_m2": 6.14, "asymmetry": 0.02, "isotope": "67Zn", "quadrupole_coupling_size_MHz": 18.1, "highest_NQR_line_MHz": 5.43}, "N": {"Vzz_1e21_V_per_m2": -0.31, "asymmetry": 0.7, "isotope": "14N", "quadrupole_coupling_size_MHz": 0.153, "highest_NQR_line_MHz": 0.142}}}, "ground_state": {"method": "r²SCAN", "program": "dft", "energy_above_hull_meV_per_atom": 102, "magnetic_order": "ferromagnetic", "kind_of_order_is_decided_in_this_method": false}, "notes_on_the_results": {"notes": ["At Zn and N, a coarser mesh of k-points may change the gradient by up to a quarter, or by 0.04 × 10²¹ V/m² where it is small.", "The remaining notes are on the crystal's structure and ground state.", "The crystal lies 102 meV per atom above another structure of this formula, one from OQMD in space group R-3c."]}, "run_times": {"this_property": ["r²SCAN single point with electric field gradients, 2 runs (10 atoms, spin-polarised): 30 s (1,176 k-points) and 52 s (2,430 k-points) on 16 vCPUs (AMD EPYC)."]}}